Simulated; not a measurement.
{"subject": "Diffusion of one Bi adatom at a close-packed step of Ta(110)", "series": ["Adatoms at a close-packed step of Ta(110), in which the adatom changes", "Bi adatoms at a close-packed step of metals' bcc (110) faces, in which the substrate's metal changes"], "substrate": "The cell has Ta₈₀ and one adatom, in 11.37 × 12.28 Å at 90°, and is 25.1 Å high. It was cut from the bcc crystal (a = 3.281 Å in PBEsol), with close-packed rows along x, and its lowest 40 atoms are held. The slab is the vicinal (5 4 1) face, whose straight steps have no kinks and lie only four or five rows apart. The clean slab was relaxed in each semilocal method, also from one random shake, which found nothing lower by over 0.02 eV. No other reconstruction was tried, whatever the real face does.", "method": {"PBEsol": "Plane-wave PAW in the DFT code, with a cutoff of 420 eV (the middle of a smooth one), 3 × 3 k-points centred on Γ, Gaussian smearing of 0.15 eV extrapolated to zero, and a dipole correction. Sites and saddles were run without spin, unless a test of each found a lower magnetic state. Each site and saddle is converged to 0.03 eV/Å on DFT's own forces, and each saddle's DFT curvature along its path is negative or nearly zero, unless a doubt says otherwise. Forces had an SCF tolerance of 1e-6 eV an atom, which is looser than the default. Each energy had the default, and the program's search for lower electronic states. In a magnetic slab that search keeps the order of the slab's moments.", "r²SCAN+rVV10": "Converged in the same way at its own lattice constant (+0.4%), with a cutoff of 450 eV. Its points began at PBEsol's, and it had no search of its own for other sites or paths.", "RPBE": "Converged in the same way at its own lattice constant (+1.8%), with a cutoff of 420 eV. Its points began at PBEsol's, and it had no search of its own for other sites or paths.", "search": "The learned potential PET-MAD-S v1.6.0, corrected to this case's 38 PBEsol points, proposed the structures. From 26 unlike places it found 4 sites and traced 5 paths between sites, and 2 exchanges with one surface atom, of which DFT followed the lowest if it came within about 0.6 eV of the hops. Every energy here is DFT's, but which sites a saddle joins, and the stability of each point in other directions, rest on that corrected potential.", "left_out": "The energies have no zero-point or thermal part, and no spin–orbit coupling. The cell is neutral, and the surface has no defects but those named."}, "known_errors": ["Against 5 measured barriers along steps, r²SCAN+rVV10's median error is 35% (0.27 eV), and against 10 measured Ehrlich–Schwoebel barriers it is 0.15 eV (120% of their mean size), with 0.68 eV the worst. PBEsol's are 39% and 136%, and RPBE's 30% and 98%. Always guessing the median measured value would err by 18% and 0.05 eV (44%), so both miss our marks. It was noticed afterwards that one measured descent probably counts from a trap at the step's brink. Counted so, r²SCAN+rVV10's median error falls to 0.10 eV (85%), which still misses. Real steps have kinks, at which descent can be easier. On flat faces, mostly of metals, r²SCAN+rVV10's barriers have a median error of 26% against 87 measurements, which misses our mark of 20%.", "Against 26 measured adsorption energies of metal atoms, nearly all on metals, r²SCAN+rVV10's median error is 26% (0.53 eV; always guessing the measured median gives 15%), and it binds too strongly in 21. That misses our mark of 10%.", "A harder search from other starts, begun on another potential, was made for 7 random cases of this sort (1 slower one had not ended, and may do worse). It changed none of 27 barriers by over 0.03 eV, and 1 more had a value in only one of the searches. Rearranged structures are only met by chance, and it met one over 0.1 eV below the usual search's lowest in none of those cases.", "In 4 random cases at steps, one more layer with a finer k-mesh and more vacuum changed barriers by a mean of 0.02 eV (4% of their mean size) and at most 0.05 eV, and adsorption energies by a mean of 0.01 eV (1% or less of their mean size) and at most 0.01 eV. It changed one case's Ehrlich–Schwoebel barriers by more, from +0.09 to -0.06 eV by a hop, and from -0.07 to -0.16 by exchange. Wider terraces weren't tried. "], "meanings": "An adsorption energy is from the clean slab and the free atom, and is negative where the atom binds. The terrace's hop runs along the step, between the first and second rows behind the edge's own. A barrier for descending counts from the lowest site at the brink, or from the terrace's if the brink has none. An Ehrlich–Schwoebel barrier is the descent's saddle less that of the terrace's hop. In an exchange the adatom takes the place of an atom of the edge, and pushes it out to the step's foot. Exchange on the terrace and along the foot isn't covered, though on some (100) faces it is the terrace's easier move.", "doubts": ["Some of these results are doubtful; see the notes after them."], "energies_eV": {"barrier for hopping on the terrace": {"PBEsol": 0.311, "RPBE": 0.284}, "barrier for hopping along the step's foot": {"PBEsol": 0.5, "r²SCAN+rVV10": 0.532, "RPBE": 0.458}, "barrier for descending by a hop": {"PBEsol": 0.889, "r²SCAN+rVV10": 0.899, "RPBE": 0.748}, "Ehrlich–Schwoebel barrier, by a hop": {"PBEsol": 0.651, "r²SCAN+rVV10": 0.633, "RPBE": 0.516}, "barrier for descending by exchange": {"PBEsol": 0.973, "r²SCAN+rVV10": 0.937, "RPBE": 0.924}, "Ehrlich–Schwoebel barrier, by exchange": {"PBEsol": 0.734, "r²SCAN+rVV10": 0.67, "RPBE": 0.692}, "energy at the step's foot, from the terrace": {"PBEsol": -0.714, "r²SCAN+rVV10": -0.76, "RPBE": -0.554}, "adsorption energy at the step's foot": {"PBEsol": -5.13, "r²SCAN+rVV10": -4.998, "RPBE": -4.174}}, "agreement_between_methods": ["The barrier for hopping along the step's foot spans 0.074 eV among these 3 methods, or 15% of their mean size.", "The adsorption energy at the step's foot spans 0.956 eV among these 3 methods, or 20% of their mean size.", "Of descent by a hop and descent by exchange, descent by a hop is lower in PBEsol, r²SCAN+rVV10 and RPBE.", "They agree on the sign of each energy that more than one of them gives."], "rates_per_second": {"about": "At 25, 100, 250 and 400 °C, for crossing one copy of that saddle from the site that its barrier counts from, by transition-state theory with no tunnelling or recrossing. Every method takes PBEsol's prefactors, which treat the adatom alone, on a held slab, as a quantum harmonic oscillator. The prefactors haven't been checked against measurements, and an error of 0.1 eV in a barrier changes a rate 49-fold at 25 °C and 5.6-fold at 400 °C.", "hopping on the terrace": {"prefactor": "1.2e12, 1.2e12, 1.2e12, 1.2e12 (from vibrations of 1.1, 2.0 and 3.3 THz at the site, and 1.9 and 3.4 THz across the saddle)", "PBEsol": "6.4e6, 7.3e7, 1.2e9, 5.4e9", "r²SCAN+rVV10": "1.2e7, 1.2e8, 1.7e9, 7.2e9", "RPBE": "1.8e7, 1.7e8, 2.1e9, 8.7e9", "fastest_over_slowest": "2.9, 2.3, 1.8, 1.6"}, "hopping along the step's foot": {"prefactor": "1.6e12, 1.6e12, 1.6e12, 1.6e12 (from vibrations of 1.5, 2.4 and 2.9 THz at the site, and 2.1 and 3.0 THz across the saddle)", "PBEsol": "5.6e3, 2.8e5, 2.4e7, 2.9e8", "r²SCAN+rVV10": "1.6e3, 1.0e5, 1.2e7, 1.7e8", "RPBE": "2.9e4, 1.0e6, 6.2e7, 5.9e8", "fastest_over_slowest": "18, 10, 5.2, 3.6"}, "descending by a hop": {"prefactor": "1.4e12, 1.4e12, 1.4e12, 1.4e12 (from vibrations of 1.2, 2.0 and 3.3 THz at the site, and 1.6 and 3.4 THz across the saddle)", "PBEsol": "1.3e-3, 1.4e0, 3.8e3, 3.1e5", "r²SCAN+rVV10": "9.0e-4, 1.0e0, 3.1e3, 2.6e5", "RPBE": "3.2e-1, 1.1e2, 8.7e4, 3.5e6", "fastest_over_slowest": "3.6e2, 1.1e2, 28, 14"}, "descending by exchange": {"prefactor": "1.2e12, 1.2e12, 1.2e12, 1.2e12 (assumed to be that for hopping on the terrace, so these rates may be tenfold off or more)", "PBEsol": "4.1e-5, 8.4e-2, 4.9e2, 6.0e4", "r²SCAN+rVV10": "1.7e-4, 2.6e-1, 1.1e3, 1.1e5", "RPBE": "2.8e-4, 3.8e-1, 1.5e3, 1.4e5", "fastest_over_slowest": "6.7, 4.6, 3, 2.3"}}, "sites_and_saddles_in_PBEsol": {"terrace site": {"nearest_neighbours_A": "2 Ta at 2.86, 2 Ta at 3.20", "distance_beyond_the_edge's_row_A": -3.87, "height_over_the_edge's_row_A": 2.36, "most_displaced_atom_of_the_slab": "Ta, by 0.11 Å", "adatom's_Bader_charge_e": -0.44, "adatom's_Hirshfeld_moment_muB": 0.0, "change_in_the_work_function_eV": -0.02, "atoms_around_the_adatom_A": "Bi 0.00 0.00 0.00; Ta 1.02 0.99 -2.48; Ta -1.01 -1.82 -1.97; Ta -1.84 0.90 -2.46; Ta 1.85 -1.72 -1.96; Ta 0.01 -0.80 -4.40"}, "saddle on the terrace": {"energy_over_the_terrace_site_eV": 0.311, "nearest_neighbours_A": "2 Ta at 2.84", "distance_beyond_the_edge's_row_A": -3.86, "height_over_the_edge's_row_A": 2.42, "most_displaced_atom_of_the_slab": "Ta, by 0.20 Å", "adatom's_Bader_charge_e": -0.4, "adatom's_Hirshfeld_moment_muB": 0.0, "change_in_the_work_function_eV": -0.03, "adatom's_rough_share_of_the_motion_along_the_path": 0.97, "atoms_around_the_adatom_A": "Bi 0.00 0.00 0.00; Ta -0.46 1.05 -2.59; Ta 0.52 -1.88 -2.06; Ta -2.32 -1.69 -2.00; Ta 2.38 0.87 -2.48; Ta -3.28 0.93 -2.54; Ta 3.33 -1.76 -2.04"}, "site at the brink": {"energy_over_the_terrace_site_eV": 0.073, "nearest_neighbours_A": "1 Ta at 2.86, 1 Ta at 2.87, 1 Ta at 3.15, 1 Ta at 3.17", "distance_beyond_the_edge's_row_A": -1.15, "height_over_the_edge's_row_A": 2.32, "most_displaced_atom_of_the_slab": "Ta, by 0.22 Å", "adatom's_Bader_charge_e": -0.45, "adatom's_Hirshfeld_moment_muB": 0.0, "change_in_the_work_function_eV": 0.03, "atoms_around_the_adatom_A": "Bi 0.00 0.00 0.00; Ta -0.87 -1.78 -2.06; Ta 1.04 1.06 -2.46; Ta 1.99 -1.42 -1.98; Ta -1.84 0.90 -2.42; Ta -3.66 -1.50 -2.05; Ta 0.07 -0.78 -4.39"}, "saddle of the descent by a hop": {"energy_over_the_terrace_site_eV": 0.962, "nearest_neighbours_A": "2 Ta at 2.81", "distance_beyond_the_edge's_row_A": 1.23, "height_over_the_edge's_row_A": 2.12, "most_displaced_atom_of_the_slab": "Ta, by 0.09 Å", "adatom's_Bader_charge_e": -0.35, "adatom's_Hirshfeld_moment_muB": 0.0, "change_in_the_work_function_eV": 0.18, "adatom's_rough_share_of_the_motion_along_the_path": 0.96, "atoms_around_the_adatom_A": "Bi 0.00 0.00 0.00; Ta 1.44 0.81 -2.26; Ta -1.42 0.82 -2.29; Ta 0.30 -1.06 -4.04; Ta 0.33 3.33 -2.70; Ta 4.24 0.78 -2.30; Ta -2.54 -1.06 -4.09"}, "saddle of the descent by exchange": {"energy_over_the_terrace_site_eV": 1.045, "nearest_neighbours_A": "1 Ta at 2.86, 1 Ta at 2.92, 1 Ta at 3.01, 1 Ta at 3.33, 1 Ta at 3.41", "distance_beyond_the_edge's_row_A": -0.74, "height_over_the_edge's_row_A": 1.84, "most_displaced_atom_of_the_slab": "Ta, by 1.43 Å, with its neighbours 1 Ta at 2.57, 1 Ta at 2.60, 1 Ta at 2.77, 1 Bi at 2.86 Å", "adatom's_Bader_charge_e": -0.55, "adatom's_Hirshfeld_moment_muB": 0.0, "change_in_the_work_function_eV": -0.03, "adatom's_rough_share_of_the_motion_along_the_path": 0.27, "atoms_around_the_adatom_A": "Bi 0.00 0.00 0.00; Ta 0.23 -2.43 -1.50; Ta -1.28 1.55 -2.12; Ta 1.66 1.47 -2.04; Ta 2.68 -1.14 -1.62; Ta -2.80 -0.95 -1.71; Ta 0.70 -0.35 -3.88"}, "site at the step's foot": {"energy_over_the_terrace_site_eV": -0.714, "nearest_neighbours_A": "1 Ta at 2.94, 1 Ta at 2.95, 1 Ta at 2.99, 1 Ta at 3.18, 1 Ta at 3.32, 1 Ta at 3.40", "distance_beyond_the_edge's_row_A": 2.77, "height_over_the_edge's_row_A": 0.23, "most_displaced_atom_of_the_slab": "Ta, by 0.17 Å", "adatom's_Bader_charge_e": -0.51, "adatom's_Hirshfeld_moment_muB": 0.0, "change_in_the_work_function_eV": 0.0, "atoms_around_the_adatom_A": "Bi 0.00 0.00 0.00; Ta -0.85 -1.90 -2.07; Ta 1.08 0.83 -2.62; Ta -0.84 2.78 -0.69; Ta -1.86 0.83 -2.45; Ta 2.04 2.51 -0.76; Ta 2.01 -1.82 -2.05"}, "saddle along the step's foot": {"energy_over_the_terrace_site_eV": -0.214, "nearest_neighbours_A": "1 Ta at 2.90, 1 Ta at 2.95, 1 Ta at 3.01, 2 Ta at 3.43", "distance_beyond_the_edge's_row_A": 2.88, "height_over_the_edge's_row_A": 0.34, "most_displaced_atom_of_the_slab": "Ta, by 0.10 Å", "adatom's_Bader_charge_e": -0.43, "adatom's_Hirshfeld_moment_muB": 0.0, "change_in_the_work_function_eV": 0.0, "adatom's_rough_share_of_the_motion_along_the_path": 0.91, "atoms_around_the_adatom_A": "Bi 0.00 0.00 0.00; Ta -0.20 0.94 -2.74; Ta 0.83 -1.81 -2.18; Ta 0.87 2.75 -0.84; Ta -2.00 -1.74 -2.16; Ta -1.95 2.68 -0.88; Ta 2.67 0.89 -2.61; Ta -3.03 0.90 -2.67"}}, "clean_surface": {"work_function_eV": {"PBEsol": 4.48, "r²SCAN+rVV10": 4.53, "RPBE": 4.24}, "largest_Hirshfeld_moment_of_an_atom_muB": {"PBEsol": 0.0, "r²SCAN+rVV10": 0.38, "RPBE": 0.0}}, "free_atom": {"moment_muB": {"PBEsol": 3.0, "r²SCAN+rVV10": 3.0, "RPBE": 3.0}}, "notes_on_the_results": {"doubts": ["For the terrace site and saddle on the terrace, the program warned in r²SCAN+rVV10 that it couldn't confirm the electronic state as the lowest.", "The clean slab is magnetic in r²SCAN+rVV10 (up to 0.38 μB on an atom), but not in PBEsol and RPBE. That magnetism may be an error of the functional, which its values then carry."]}, "run_times": ["r²SCAN+rVV10 relaxation of a bulk metal in the DFT code (1 atoms): 12 s on 8 vCPUs (AMD EPYC).", "r²SCAN+rVV10 relaxation of a clean slab (80 atoms): 391 s on one H100.", "PBEsol relaxation of a bulk metal in the DFT code (1 atoms): 8 s on 8 vCPUs (AMD EPYC).", "PBEsol relaxation of a clean slab, 2 runs (80 atoms): 20 to 40 s each on one H100.", "search for sites and paths on the learned potential PET-MAD-S v1.6.0 (81 atoms): 265 s on 8 vCPUs (AMD EPYC).", "PBEsol single points that steer the search in the DFT code, 6 runs (81 atoms): 10 to 24 s each on one H100.", "search for sites and paths on the learned potential PET-MAD-S v1.6.0, corrected to the DFT points so far, 3 runs (81 atoms): 197 to 647 s each on 8 vCPUs (AMD EPYC, Intel Xeon).", "PBEsol points that settle a minimum, and its search for lower states, in the DFT code, 3 runs (81 atoms): 52 to 56 s each on one H100.", "PBEsol points that settle a saddle, and its search for lower states, in the DFT code, 4 runs (81 atoms): 48 to 93 s each on one H100.", "PBEsol single point of a clean slab, with the search for lower states, in the DFT code (80 atoms): 34 s on one H100.", "PBEsol states of a free atom in the DFT code (1 atoms): 13 s on 8 vCPUs (AMD EPYC).", "PBEsol single points for the adatom's vibrations in the DFT code, 6 runs (81 atoms): 30 to 46 s each on one H100.", "r²SCAN+rVV10 single point of a clean slab, with the search for lower states, in the DFT code (80 atoms): 180 s on one H100.", "r²SCAN+rVV10 states of a free atom in the DFT code (1 atoms): 44 s on 8 vCPUs (AMD EPYC).", "r²SCAN+rVV10 points that settle a minimum, and its search for lower states, in the DFT code, 3 runs (81 atoms): 149 to 267 s each on one H100.", "r²SCAN+rVV10 points that settle a saddle, and its search for lower states, in the DFT code, 4 runs (81 atoms): 184 to 268 s each on one H100.", "RPBE relaxation of a bulk metal in the DFT code (1 atoms): 9 s on 8 vCPUs (AMD EPYC).", "RPBE relaxation of a clean slab, 2 runs (80 atoms): 24 to 44 s each on one H100.", "RPBE single point of a clean slab, with the search for lower states, in the DFT code (80 atoms): 39 s on one H100.", "RPBE states of a free atom in the DFT code (1 atoms): 14 s on 8 vCPUs (AMD EPYC).", "RPBE points that settle a minimum, and its search for lower states, in the DFT code, 3 runs (81 atoms): 48 to 58 s each on one H100.", "RPBE points that settle a saddle, and its search for lower states, in the DFT code, 4 runs (81 atoms): 59 to 79 s each on one H100."]}